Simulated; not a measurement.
{"formula": "Y8PdZn2", "space_group": "C2/m", "property": "relaxed structure and formation energy", "method": {"name": "r²SCAN", "program": "dft", "known_error": "On alloys and other crystals with few anions or none in our tests, it missed measured formation enthalpies by 0.05 eV per atom and volumes by 1.5% on average. Its competing phases and elements may have used any of our builds. Put on one zero, their energies agreed within 0.13 meV per atom in nine of ten, but about one magnetic run in fifty ended in another state."}, "notes": ["A learned potential took the relaxation's first steps, and DFT finished it. No distortion of lower symmetry was looked for, except any that an order of spins or orbitals brings, so the crystal may be unstable against one.", "In our tests the cohesive energies of 22 transition metals missed by 0.4 eV per atom on average, and a compound carries its elements' errors in proportion.", "The states at the Fermi level are averaged over about 0.1 eV.", "A label such as Y1 counts that element's sites, in the structure's order.", "The formation energy is relative to hcp Y (ferromagnetic in r²SCAN, unlike the real metal; the moments lower that metal by about 40 meV per Y atom), fcc Pd (ferromagnetic in r²SCAN, unlike the real metal; the moments lower that metal by about 10 meV per Pd atom) and hcp Zn.", "Our list of phases has no other structure of this formula, so none was compared."], "structure": {"cell": {"a": 17.789, "b": 5.113, "c": 6.767, "beta": 104.31}, "sites": [["Y", "4i", 0.0892, 0, 0.4447], ["Y", "4i", 0.1622, 0, 0.9708], ["Y", "4i", 0.2976, 0, 0.6731], ["Y", "4i", 0.4703, 0, 0.2173], ["Pd", "2a", 0, 0, 0], ["Zn", "4i", 0.3108, 0, 0.2648]], "relaxed_in": "r²SCAN", "before_relaxation": {"source": "a calculated one from the Alexandria database", "space_group": "C2/m", "cell": {"a": 17.745, "b": 5.108, "c": 6.791, "beta": 103.74}, "sites": [["Y", "4i", 0.0903, 0, 0.4483], ["Y", "4i", 0.1612, 0, 0.9694], ["Y", "4i", 0.2972, 0, 0.676], ["Y", "4i", 0.4717, 0, 0.2223], ["Pd", "2a", 0, 0, 0], ["Zn", "4i", 0.31, 0, 0.2647]]}}, "values": {"formation_energy_eV_per_atom": -0.261, "energy_above_hull_meV_per_atom": 63, "cohesive_energy_eV_per_atom": 3.9, "band_gap_eV": 0.0, "states_at_fermi_level_per_eV_per_atom": 0.69, "unenhanced_sommerfeld_coefficient_mJ_per_K2_per_mol_of_atoms": 1.62, "density_g_per_cm3": 5.28, "volume_Å3_per_atom": 27.11, "magnetic_order": "antiferromagnetic", "kind_of_order_is_decided_in_this_method": true, "net_moment_μB_per_formula_unit": 0.0, "dimensions_of_bonding": 3, "is_polar": false, "nearest_neighbours_Å": {"Y–Zn": 2.83, "Y–Pd": 2.94}, "neighbours": {"Y1": "1 Pd at 3.04 Å, 10 Y at 3.43 to 3.75 Å and 2 Zn at 3.44 Å", "Y2": "3 Zn (1 at 2.89 and 2 at 3.11 Å), 1 Pd at 2.94 Å and 7 Y at 3.46 to 3.75 Å", "Y3": "3 Zn (1 at 2.83 and 2 at 3.29 Å) and 8 Y at 3.46 to 3.65 Å", "Y4": "1 Zn at 2.93 Å, 2 Pd at 3.06 Å and 8 Y at 3.36 to 3.75 Å", "Pd": "8 Y (2 at 2.94, 2 at 3.04 and 4 at 3.06 Å) [cube]", "Zn": "9 Y at 2.83 to 3.44 Å"}, "lowest_mixture_of_other_formulas": [{"formula": "Y2Zn", "space_group": "Pnma", "share_of_atoms": 0.545, "formation_energy_eV_per_atom": -0.273, "structure_is_from": "OQMD"}, {"formula": "Y3Pd", "space_group": "Pnma", "share_of_atoms": 0.364, "formation_energy_eV_per_atom": -0.481, "structure_is_from": "the Materials Project"}, {"formula": "Y", "share_of_atoms": 0.091}], "energy_above_that_mixture_meV_per_atom": 63}, "notes_on_the_results": {"notes": ["The hull is built from a list of measured and predicted phases of these elements, in the same method. Most of those were relaxed by a learned potential and then loosely by DFT, which in a few left the potential's cell as it was. Unlike the crystal, the competing phases and elements weren't searched for opposed orders of spins that no one atom holds, which could lower some of them.", "Each spin is spread over several atoms or lies between them. The spin density's absolute value adds up to 1.60 μB per formula unit, and the moments within atomic spheres, without their signs, to 0.55. The state that counts as parallel spins has a net moment of 0.68 μB per formula unit, though part of that state's own spin density is opposed, so that its absolute value adds up to 1.06. DFT often gives a metal weak moments that the real one lacks, so this one's may not be real."]}, "run_times": {"relaxation_and_ground_state": ["The learned potential PET-MAD, first guess at the structure, which DFT may not use (11 atoms): 13 s on 4 vCPUs (AMD EPYC).", "r²SCAN single point (11 atoms, 36 k-points, spin-polarised): 32 s on 4 vCPUs (Intel Xeon).", "r²SCAN single point, 12 runs: from 5 s (11 atoms, 196 k-points, light settings) to 3.2 min (22 atoms, 98 k-points, spin-polarised, light settings) on 16 vCPUs, summing to 7.2 min.", "r²SCAN relaxation (11 atoms, 144 k-points, spin-polarised, 8 steps): 52 s on 16 vCPUs (AMD EPYC).", "r²SCAN single point, 16 runs (spin-polarised): from 41 s (11 atoms, 72 k-points, light settings) to 11 min (22 atoms, 160 k-points) on 4 vCPUs (Intel Xeon), summing to 75 min.", "r²SCAN single point, 2 runs (22 atoms, 384 k-points, spin-polarised): 6.9 to 7.0 min each on 16 vCPUs (Intel Xeon).", "r²SCAN single point with band energies (22 atoms, 160 k-points, bands at 136 k-points, spin-polarised): 2.4 min on 16 vCPUs (Intel Xeon).", "Together these used 12 vCPU-hours."]}}